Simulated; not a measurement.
{"formula": "ZnB12O14(OH)10", "space_group": "P2_1/c", "property": "relaxed structure and ground state", "method": {"name": "B3LYP", "program": "dft", "in_general": "The crystal is relaxed with density functional theory in a plane-wave PAW code, using B3LYP, a hybrid functional that was fitted to molecules, with a fifth of exact exchange, with spin. DFT starts from a learned potential's guess (PET-MAD or PET-OMat) where that lies near the starting structure, and from the starting structure too where the guess goes far. A few collinear magnetic orders are tried wherever a moment survives, and the relaxation keeps the starting symmetry unless such an order lowers it. All this is at 0 K, for perfectly ordered crystals, without zero-point energy, spin–orbit coupling, a Hubbard U or long-range dispersion forces. Here r²SCAN relaxes each crystal first and searches its magnetic orders. B3LYP then relaxes it again on a coarser k-mesh, and its energy is corrected to the usual mesh by the change that r²SCAN shows between the two. In HSE06, where we tested it, that leaves an error of about 2 meV per atom in an insulator, and up to 20 in a metal. Where both functionals give a crystal no moments and a gap of over 0.15 eV, and r²SCAN shows that the coarser mesh displaces its structure, that is corrected in the same way."}, "structure": {"cell": {"a": 11.764, "b": 8.663, "c": 8.787, "beta": 102.1}, "sites": [["Zn", "2a", 0, 0, 0], ["H", "4e", 0.1829, 0.1201, 0.3565], ["H", "4e", 0.2119, 0.6344, 0.5051], ["H", "4e", 0.2605, 0.5931, 0.0607], ["H", "4e", 0.3225, 0.2242, 0.6941], ["H", "4e", 0.4141, 0.0921, 0.9223], ["B", "4e", 0.0247, 0.2532, 0.7572], ["B", "4e", 0.0832, 0.5117, 0.2064], ["B", "4e", 0.1472, 0.2042, 0.5628], ["B", "4e", 0.281, 0.0418, 0.1404], ["B", "4e", 0.3449, 0.5968, 0.8909], ["B", "4e", 0.4682, 0.5926, 0.7076], ["O", "4e", 0.0143, 0.0859, 0.7744], ["O", "4e", 0.0558, 0.2094, 0.1091], ["O", "4e", 0.0756, 0.667, 0.2194], ["O", "4e", 0.1303, 0.1985, 0.3891], ["O", "4e", 0.1578, 0.4513, 0.122], ["O", "4e", 0.1872, 0.5328, 0.5296], ["O", "4e", 0.264, 0.2156, 0.1191], ["O", "4e", 0.2735, 0.0083, 0.3016], ["O", "4e", 0.3211, 0.6515, 0.0262], ["O", "4e", 0.3936, 0.0023, 0.1105], ["O", "4e", 0.4266, 0.1326, 0.8235], ["O", "4e", 0.4424, 0.8519, 0.3434]], "relaxed_in": "B3LYP", "starting_structure": "a measured one from the Crystallography Open Database", "before_relaxation": {"space_group": "P2_1/c", "cell": {"a": 11.562, "b": 8.581, "c": 8.677, "beta": 102.61}, "sites": [["Zn", "2a", 0, 0, 0], ["H", "4e", 0.1726, 0.133, 0.361], ["H", "4e", 0.201, 0.619, 0.493], ["H", "4e", 0.2822, 0.594, 0.0649], ["H", "4e", 0.3103, 0.233, 0.683], ["H", "4e", 0.4172, 0.1012, 0.911], ["B", "4e", 0.0218, 0.2497, 0.7535], ["B", "4e", 0.0848, 0.5156, 0.2047], ["B", "4e", 0.147, 0.2046, 0.5599], ["B", "4e", 0.2821, 0.0395, 0.1416], ["B", "4e", 0.3512, 0.5973, 0.8976], ["B", "4e", 0.4724, 0.596, 0.7087], ["O", "4e", 0.0118, 0.0806, 0.7706], ["O", "4e", 0.0515, 0.2113, 0.1034], ["O", "4e", 0.0814, 0.6727, 0.2213], ["O", "4e", 0.1302, 0.2005, 0.3848], ["O", "4e", 0.1601, 0.4531, 0.1195], ["O", "4e", 0.1858, 0.5353, 0.5293], ["O", "4e", 0.2643, 0.2136, 0.1195], ["O", "4e", 0.2756, 0.0048, 0.3054], ["O", "4e", 0.3314, 0.6498, 0.037], ["O", "4e", 0.3965, 0.0004, 0.111], ["O", "4e", 0.4225, 0.1394, 0.8262], ["O", "4e", 0.4498, 0.8497, 0.3487]]}}, "values": {"volume_Å3_per_atom": 9.32, "density_g_per_cm3": 2.23, "formation_energy_eV_per_atom": -2.089, "band_gap_eV": 8.01, "least_direct_gap_eV": 8.02, "magnetic_order": "none"}, "measured": ["The calculation began from the structure of COD 1562654 (Yang et al., Journal of Solid State Chemistry, 2013, doi:10.1016/j.jssc.2013.02.017)."], "notes_on_the_results": {"notes": ["Relaxed ZnB₁₂O₁₄(OH)₁₀: space group P2_1/c, 94 atoms in the primitive cell, 9.32 Å³ per atom, 2.23 g/cm³", "Neighbours: Zn has 6 O (2 at 2.09, 2 at 2.16 and 2 at 2.18 Å) [ZnO₆ octahedron, angles 81 to 99°]. H1 and H4 have 1 O at 0.99 to 1.00 Å, and face 1 O at 1.59 to 1.68 Å (O–H···O 175 to 176°). H2 has 1 O at 0.97 Å, and faces 1 O at 2.24 Å (O–H···O 158°). H3 and H5 have 1 O at 0.97 to 0.98 Å, and face 1 O at 1.88 to 1.89 Å (O–H···O 170 to 177°). B1, B3 and B4 have 4 O at 1.42 to 1.57 Å. B2, B5 and B6 have 3 O at 1.35 to 1.39 Å. O1 and O2 have 2 B at 1.39 to 1.46 Å (119° apart) and 1 Zn at 2.09 to 2.16 Å. O3, O5, O8, O10 and O12 have 2 B at 1.35 to 1.47 Å (120 to 125° apart). O4 and O7 have 1 H at 0.99 to 1.00 Å and 2 B at 1.50 to 1.57 Å (B–O–B 125 to 131°). O6 has 1 H at 0.97 Å, 1 B at 1.46 Å and 1 Zn at 2.18 Å (B–O–Zn 129°). O9 and O11 have 1 H at 0.97 to 0.98 Å and 1 B at 1.36 to 1.37 Å.", "The strongest bonds, judged by their lengths, form layers, and the shortest contact between those is H–O at 1.68 Å. Between atoms other than H it is O–O at 2.68 Å.", "DFT ends in this structure both from the starting structure and from a learned potential's guess. Those two relaxations were in r²SCAN, from whose result B3LYP went on.", "Formation energy: −2.089 eV per atom, from hcp Zn (space group P6_3/mmc), H₂ molecules, α-rhombohedral B (space group R-3m) and O₂ molecules.", "Magnetism: no moments.", "r²SCAN had relaxed the crystal to 8.89 Å³ per atom.", "Band gap (B3LYP): 8.01 eV, indirect, from the zone-boundary point k = (0, 0.5, 0.5) to Γ. The least direct gap is 8.02 eV, at Γ. On this structure r²SCAN's gap is 6.47 eV, and direct. Here k is in the reciprocal axes of the conventional cell."]}, "run_times": {"this_calculation": ["The learned potential PET-MAD, first guess at the structure, which DFT may not use (94 atoms): 59 s on 4 vCPUs (AMD EPYC).", "r²SCAN single point, 4 runs (94 atoms): from 13 s (6 k-points) to 23 s (54 k-points) on 16 vCPUs, summing to 73 s.", "r²SCAN relaxation, 4 runs (94 atoms): from 18 s (12 k-points, 9 steps) to 44 s (54 k-points, 2 steps) on 16 vCPUs (AMD EPYC), summing to 1.7 min.", "B3LYP relaxation (94 atoms, 6 k-points, 9 steps): 2.5 min on 32 vCPUs (Intel Xeon).", "r²SCAN single point with band energies, 2 runs (94 atoms, 12 k-points): 20 s (bands at 10 k-points) and 48 s (bands at 50 k-points) on 16 vCPUs (Intel Xeon).", "B3LYP single point with band energies (94 atoms, 8 k-points, bands at 2 k-points): 64 s on 32 vCPUs (Intel Xeon).", "Together these used 3.1 vCPU-hours."]}}